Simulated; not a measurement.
{"formula": "ZnSO4", "space_group": "Cmcm", "property": "large polarons", "method": {"name": "r²SCAN, by Fröhlich's model and Feynman's solution of it, from the band masses, the Born charges and the vibrations at Γ", "program": "dft", "known_error": "In our tests on six simple semiconductors and halides, the electrons' coupling lay within 20% of the value that follows from measurements in five (listed by Devreese, arXiv:cond-mat/0004497) and was half of it in CuCl (whose measured phonon we took from memory), and holes, edges of d or f bands and compounds of Pb, Bi or Po weren't tested."}, "notes": ["Masses are in electron masses, at the polar phonons' energy from each band edge, and α is the Fröhlich coupling. The model leaves out short-range forces, which can trap a carrier whatever its α.", "Here k is in the reciprocal vectors of the cell that is given.", "The remaining notes are on the crystal's structure and ground state.", "The gap in r²SCAN is typically 20 to 30% too narrow, by our tests."], "values": {"electron_frohlich_coupling": 2.69, "electron_polaron_binding_meV": 148, "electron_polaron_mass_m_e": 0.76, "hole_frohlich_coupling": 5.33, "hole_polaron_binding_meV": 307, "hole_polaron_mass_m_e": null, "mean_longitudinal_polar_phonon_meV": 53}, "structure": {"cell": {"a": 5.22, "b": 7.867, "c": 6.483}, "sites": [["Zn", "4a", 0, 0, 0], ["S", "4c", 0, 0.3501, 0.25], ["O", "8f", 0, 0.2488, 0.0612], ["O", "8g", 0.2328, 0.4621, 0.25]], "relaxed_in": "r²SCAN", "starting_structure": "a calculated one from the Alexandria database"}, "ground_state": {"method": "r²SCAN", "program": "dft", "energy_above_hull_meV_per_atom": 0, "magnetic_order": "none"}, "notes_on_the_results": {"notes": ["ε∞ is 2.90 and ε₀ is 9.90, and 1/ε∞ − 1/ε₀, as a mean over directions, is 0.238. The longitudinal polar modes that screen most lie between 23 and 154 meV. One mean stands for them only roughly.", "Electrons, at Γ: the conductivity mass is 0.44, and α uses ⟨√m⟩² = 0.44. Summed over the polar modes, α is 2.69, and with a mean phonon of 53 meV the length √(ħ/2mω) is 12.8 Å. The polaron is bound by 148 meV, and its mass is 0.76.", "Holes, at the zone-boundary point k = (0, 1, 0): the conductivity mass is 1.6, and α uses ⟨√m⟩² = 1.7. Summed over the polar modes, α is 5.33, and with a mean phonon of 53 meV the length √(ħ/2mω) is 6.4 Å. The polaron is bound by 307 meV, and its mass is 8.6. With the band's anisotropy, the coupling is taken to add to the polaron's mass as α = 5.58 would in a round band. The polaron's mass counts as no value, since at so strong a coupling it rises steeply with any error in α, and the carrier may trap itself."]}, "run_times": {"this_property": ["r²SCAN DFPT Γ-point phonons, permittivity and Born charges with their ground state (12 atoms, 72 k-points, further k-points of its own for the field's response): 12 s on 16 vCPUs (AMD EPYC).", "r²SCAN single point with band energies, 3 runs (12 atoms, 72 k-points): from 6 s (bands at 6 k-points) to 11 s (bands at 56 k-points) on 4 vCPUs (Intel Xeon), summing to 27 s.", "Together these used 5.0 vCPU-minutes."]}}